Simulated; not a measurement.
{"formula": "YNb(PO4)2(SO4)", "space_group": "Cc", "property": "electric field gradients and quadrupole couplings", "method": {"name": "r²SCAN", "program": "dft", "known_error": "In our tests on 74 crystals, 83 quadrupole couplings of various elements lay typically 10% from the measured ones, and within 25% four times in five, though small ones can be far off."}, "notes": ["The gradients are for atoms at rest. Vzz is the tensor's principal value of largest size. A coupling is the size of eQVzz/h, for the isotope's tabulated quadrupole moment Q (Stone, IAEA, INDC(NDS)-0833, 2021). A site's number counts its element's sites in the structure's order.", "The remaining notes are on the crystal's structure and ground state.", "The gap in r²SCAN is typically 20 to 30% too narrow, by our tests."], "values": {"sites": {"Y": {"Vzz_1e21_V_per_m2": 10.2, "asymmetry": 0.34}, "Nb": {"Vzz_1e21_V_per_m2": -8.95, "asymmetry": 0.49, "Vzz_axis": "towards a neighbouring O", "isotope": "93Nb", "quadrupole_coupling_size_MHz": 69.3, "highest_NQR_line_MHz": 11.3}, "P1": {"Vzz_1e21_V_per_m2": -5.63, "asymmetry": 0.45}, "P2": {"Vzz_1e21_V_per_m2": -4.81, "asymmetry": 0.5}, "S": {"Vzz_1e21_V_per_m2": -2.45, "asymmetry": 0.47, "isotope": "33S", "quadrupole_coupling_size_MHz": 4.12, "highest_NQR_line_MHz": 2.13}, "O1": {"Vzz_1e21_V_per_m2": 8.31, "asymmetry": 0.07, "isotope": "17O", "quadrupole_coupling_size_MHz": 5.14, "highest_NQR_line_MHz": 1.54}, "O2": {"Vzz_1e21_V_per_m2": 8.54, "asymmetry": 0.09, "isotope": "17O", "quadrupole_coupling_size_MHz": 5.29, "highest_NQR_line_MHz": 1.58}, "O3": {"Vzz_1e21_V_per_m2": 9.34, "asymmetry": 0.17, "isotope": "17O", "quadrupole_coupling_size_MHz": 5.78, "highest_NQR_line_MHz": 1.73}, "O4": {"Vzz_1e21_V_per_m2": 13.4, "asymmetry": 0.09, "isotope": "17O", "quadrupole_coupling_size_MHz": 8.28, "highest_NQR_line_MHz": 2.48}, "O5": {"Vzz_1e21_V_per_m2": 9.54, "asymmetry": 0.05, "isotope": "17O", "quadrupole_coupling_size_MHz": 5.91, "highest_NQR_line_MHz": 1.77}, "O6": {"Vzz_1e21_V_per_m2": 9.23, "asymmetry": 0.02, "isotope": "17O", "quadrupole_coupling_size_MHz": 5.72, "highest_NQR_line_MHz": 1.71}, "O7": {"Vzz_1e21_V_per_m2": 14.6, "asymmetry": 0.16, "isotope": "17O", "quadrupole_coupling_size_MHz": 9.03, "highest_NQR_line_MHz": 2.7}, "O8": {"Vzz_1e21_V_per_m2": 15.1, "asymmetry": 0.14, "isotope": "17O", "quadrupole_coupling_size_MHz": 9.33, "highest_NQR_line_MHz": 2.79}, "O9": {"Vzz_1e21_V_per_m2": 13.7, "asymmetry": 0.09, "isotope": "17O", "quadrupole_coupling_size_MHz": 8.49, "highest_NQR_line_MHz": 2.54}, "O10": {"Vzz_1e21_V_per_m2": 9.21, "asymmetry": 0.15, "isotope": "17O", "quadrupole_coupling_size_MHz": 5.7, "highest_NQR_line_MHz": 1.7}, "O11": {"Vzz_1e21_V_per_m2": 8.62, "asymmetry": 0.16, "isotope": "17O", "quadrupole_coupling_size_MHz": 5.34, "highest_NQR_line_MHz": 1.59}, "O12": {"Vzz_1e21_V_per_m2": 8.36, "asymmetry": 0.16, "isotope": "17O", "quadrupole_coupling_size_MHz": 5.18, "highest_NQR_line_MHz": 1.55}}}, "structure": {"cell": {"a": 15.516, "b": 8.941, "c": 9.257, "beta": 124.94}, "sites": [["Y", "4a", -0.0037, 0.2493, -0.0095], ["Nb", "4a", 0.217, 0.2614, 0.6495], ["P", "4a", 0.1259, 0.4718, 0.8345], ["P", "4a", 0.4655, 0.3673, 0.8286], ["S", "4a", 0.2442, 0.0814, 0.3399], ["O", "4a", 0.0509, 0.4373, 0.1764], ["O", "4a", 0.0769, 0.3584, 0.8848], ["O", "4a", 0.0673, 0.2112, 0.4883], ["O", "4a", 0.1588, 0.1605, 0.1888], ["O", "4a", 0.2013, 0.4218, 0.4962], ["O", "4a", 0.2013, 0.3873, 0.798], ["O", "4a", 0.2312, 0.0834, 0.8046], ["O", "4a", 0.2432, 0.106, 0.498], ["O", "4a", 0.3437, 0.1262, 0.3714], ["O", "4a", 0.3686, 0.2798, 0.8005], ["O", "4a", 0.4606, 0.4735, 0.3739], ["O", "4a", 0.4617, 0.3515, 0.6648]], "relaxed_in": "r²SCAN", "starting_structure": "a calculated one from the Materials Project"}, "ground_state": {"method": "r²SCAN", "program": "dft", "energy_above_hull_meV_per_atom": 42, "magnetic_order": "none"}, "notes_on_the_results": {"notes": ["By Löwdin's projections, Nb's d orbitals hold 2.89 electrons, and dxy + dx²−y² − (dxz + dyz)/2 − dz² is −0.05, with z along the axis of Vzz. These counts move charge from anions to cations, so they compare only between sites with like neighbours, and to about 0.03 electron. A positive imbalance makes Vzz more positive, but uneven p orbitals, which aren't counted, often outweigh it."]}, "run_times": {"this_property": ["r²SCAN single point with electric field gradients (34 atoms, 72 k-points): 21 s on 16 vCPUs (AMD EPYC).", "r²SCAN single point (34 atoms, 72 k-points): 35 s on 16 vCPUs (AMD EPYC).", "Together these used 15 vCPU-minutes."]}}